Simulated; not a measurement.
{"step": "MoO2(NH3)Cl* → MoO2(HCl)(NH2)*", "face": "β-Mo₂N(001)", "about": "Part of a network of reactions for the thermal atomic layer deposition of Mo2N on itself. The slab was cut from the crystal at rev-vdW-DF2's lattice (a = 4.244, c = 7.987 Å), and is 10.3 Å thick, with its lowest 67% of atoms held and Mo and N outermost. In rev-vdW-DF2 it had the lowest surface energy of 12 endings with the film's own formula, of 8 low-index faces that aren't polar, each in its smallest cell. In rev-vdW-DF2's tests of this slab with Cl, CO and an adatom, a finer k-mesh than the energies' moved an energy of adsorption by up to 0.03 eV (1.3%), a wider cell (where the site was the same) by 0.01 eV (0.4%), and more held layers by 0.01 eV (0.6%), where the percentages are of those energies' mean size. In rev-vdW-DF2 3.5% of the bulk crystal's phonon modes are imaginary, down to 125i cm⁻¹, so it may distort, though this slab didn't. By that functional's static energies this ending would take up more N wherever the film is stable, so a lone fragment here binds to a face that would probably be partly covered. Vibrations are taken on a rigid slab, so by the reduced mass the stretch of a bond to one of its N, other than H's, can be a quarter or more too low. The film is taken to be this form of the crystal, though it may grow in another, or be amorphous.", "method": "Plane-wave PAW DFT in our DFT code. rev-vdW-DF2 made the structures and vibrations, from starts that learned potentials proposed, and r²SCAN+rVV10, optB88-vdW and RPBE are single points on those structures. optB88-vdW is close kin to rev-vdW-DF2, so their agreement shows little, and RPBE has no dispersion, so it binds large fragments too weakly. A star marks what is adsorbed. Each fragment is alone in its cell on a clean face, where a film that grows is crowded and rough. Energies are electronic, with no zero-point energy unless they say so. The slab is Mo72N36, with its lowest 72 atoms held, in a cell of 1.08 nm² by 27.5 Å, with a dipole correction. Its k-mesh is 2×2 shifted for structures and 3×3 shifted for energies, which are extrapolated from a Gaussian smearing of 0.2 eV. Each energy had a search for lower electronic states. rev-vdW-DF2's also tested for a magnet, and the other methods have spin only where it found one. Wavenumbers are with the slab held still, so by the reduced mass the stretch of a bond to one of its atoms is too low, by up to about half where that atom is much the lighter. Reactants and products are each at their lowest found, and apart, from runs that aren't among those timed here. Atoms count as bonded within 1.22 times the sum of their covalent radii plus 0.1 Å, and hollows of different stacking aren't told apart.", "search": "The learned potential PET-MAD began 36 scans and 80 guesses with the bonds half made, and refined the lowest, which it also tried at 24 other places. Another learned potential climbed from 32 copies of the lowest tops. DFT tried 2 of the lowest paths, and a lower one may exist. Moves between sites and conformers are taken to be faster than the step. One calculator jumped between all these structures, which is the likely cause of any warning on its trajectory's energy.", "known_errors": ["Against 15 barriers of small molecules on Ru, Rh, Ir and NiAl, derived from measurements (three are those of functionals that match molecular beams, one of them RPBE), the mean absolute error was 0.41 eV (46% of the mean size) in rev-vdW-DF2, 0.50 (55%) in r²SCAN+rVV10, 0.35 (39%) in optB88-vdW and 0.16 (18%) in RPBE. On average rev-vdW-DF2 put the 7 from the gas 0.56 eV (77%) too low, the 5 splittings on the surface 0.29 eV (31%) too low and the 3 recombinations 0.28 eV (22%) too high. In rev-vdW-DF2, 29 differences between them of over 0.2 eV (0.87 on average) were 58% off, and 86% had the right sign. So rev-vdW-DF2 missed our pass mark (0.2 eV and 25%, with differences under 50% off and 85% right in sign). RPBE met it. Trends between faces are barely tested. No measured case had a halogen, a precursor or a large ligand, or was on Mo or a silicide.", "In all 26 whole reactions that were checked against tabulated enthalpies (of metal halides, carbonyls and RuO₄), all four methods put the way from the gaseous precursor to the film too far uphill, by a mean 1.6 to 1.9 eV a molecule (47% to 57% of the mean size). Their spread doesn't show this error, and how it's shared among the steps is unknown.", "A random 162 steps were searched again on PET-MAD alone, about three times as hard and from another seed. In rev-vdW-DF2 its top was over 0.1 eV lower (about 14% of a typical barrier) in 24, and that much higher in 11. Only 10 of the lower ones were converged saddles that lead to the products, and those were at most 0.5 eV lower.", "As a test of the program alone, VASP made r²SCAN+rVV10 single points on the same structures for 1099 steps of smaller fragments without spin. Its barriers differed from our DFT code's by a mean 0.004 eV (0.6% of their mean size), and by at most 0.03."], "outcome": "On the lowest proposed path DFT couldn't converge this step's saddle, so the barrier is only an estimate, which may be too high or too low. The top is no stationary point: DFT relaxed it with its reacting coordinates held where PET-MAD's path was highest, and with springs on any other bond within the adsorbate that was about to part. ", "reaction_energy_eV": {"rev-vdW-DF2": 1.48, "r²SCAN+rVV10": 1.58, "optB88-vdW": 1.49, "RPBE": 1.35, "range": "0.23 eV, 16% of their mean size (0.10 eV without RPBE)", "signs": "agree"}, "in_rev-vdW-DF2": {"apart": {"MoO2(NH3)Cl*": "Mo to 4 Mo; Cl to 1 Mo; O to 1 Mo (×2)", "MoO2(HCl)(NH2)*": "Mo to 4 Mo; N to 1 Mo; O to 1 Mo (×2)"}, "at_the_top": {"bonds_to_the_slab_Å": {"Mo1–Mo(s)": [2.7, 2.72, 2.84, 2.97], "N3–Mo(s)": [2.18], "O7–Mo(s)": [2.0], "O8–Mo(s)": [2.02]}, "own_bonds_Å": {"Mo1–Cl2": 2.85, "Mo1–N3": 2.16, "Cl2–H4": 1.29, "N3–H5": 1.02, "N3–H6": 1.03, "Mo1–O7": 1.83, "Mo1–O8": 1.85}, "bader_charge_e": -0.98, "bader_charges_e": {"Mo1": 1.42, "Cl2": -0.25, "N3": -1.2, "H4": 0.29, "H5": 0.36, "H6": 0.34, "O7": -0.94, "O8": -0.99}, "work_function_eV": {"clean": 4.15, "with_it": 3.67}, "d_band_centre_of_the_bonded_atoms_when_clean_eV": -0.3, "largest_move_of_a_slab_atom_Å": 0.14, "wavenumbers_cm-1": "198i 28 43 92 111 129 156 202 221 270 288 380 414 450 503 583 670 691 727 747 1483 2850 3330 3426"}}, "run_times": ["a search for a fragment's poses with the learned potential PET-MAD (116 atoms): 1,616 s on 16 vCPUs (Intel Xeon).", "a search for a step's saddles with the learned potential PET-MAD (116 atoms): 5,819 s on 16 vCPUs (Intel Xeon).", "rev-vdW-DF2 search for a saddle and its ends in our DFT code, with the learned potential PET-MAD choosing the steps, 2 runs (116 atoms): 1,324 to 1,537 s each on 16 vCPUs (AMD EPYC).", "rev-vdW-DF2 relaxation of a slab in our DFT code (108 atoms): 56 s on 16 vCPUs (AMD EPYC).", "rev-vdW-DF2 single point on a slab in our DFT code, with a search for lower electronic states, 3 runs (108 to 116 atoms): 31 to 1,487 s each on 16 vCPUs (AMD EPYC, Intel Xeon).", "r²SCAN+rVV10 single point on a slab in our DFT code, with a search for lower electronic states, 2 runs (108 to 116 atoms): 227 to 725 s each on 16 vCPUs (AMD EPYC, Intel Xeon).", "optB88-vdW single point on a slab in our DFT code, with a search for lower electronic states, 2 runs (108 to 116 atoms): 95 to 253 s each on 16 vCPUs (Intel Xeon).", "RPBE single point on a slab in our DFT code, with a search for lower electronic states, 2 runs (108 to 116 atoms): 87 to 122 s each on 16 vCPUs (Intel Xeon).", "searches for saddles and their ends with a learned potential, and not DFT (116 atoms): 39 s on one shared H100.", "rev-vdW-DF2 force constants of an adsorbate by finite differences in our DFT code, 2 runs (116 atoms): 443 to 2,126 s each on 16 vCPUs (AMD EPYC, Intel Xeon)."]}